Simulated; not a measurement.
{"formula": "Rh2PtBi4", "space_group": "Fdd2", "property": "Bader charges", "method": {"name": "r²SCAN, with Bader's analysis of the density", "program": "our DFT code", "known_error": "In our tests on over 100 crystals, our DFT code's and VASP's mean charges of an element differed by 0.01 e in the median, and by about 0.3 e at most, in perchlorates, where our DFT code's match a calculation with all the electrons."}, "notes": ["Sites are numbered by element in the order of the structure's list, and are given only where an element's atoms differ by 0.05 e or more.", "A Bader charge is not an oxidation state: in a salt it's usually smaller, and in an alloy it also counts how the atoms share the space.", "Our own script averages the atoms' charges, and gives any maximum of the density on a bond between two like atoms of a non-metal or metalloid to those atoms.", "Electrons between the atoms, as in an electride, count as an atom's unless the density has a maximum there.", "The values leave out spin–orbit coupling."], "values": {"mean_charges_e": {"Rh": -0.49, "Pt": -0.77, "Bi": 0.44}, "charges_of_unlike_sites_e": {"Bi1": 0.47, "Bi2": 0.41}, "mean_basin_volumes_Å3": {"Rh": 20.0, "Pt": 21.7, "Bi": 26.1}}, "structure": {"cell": {"a": 11.408, "b": 14.111, "c": 8.268}, "sites": [["Rh", "16b", -0.0011, 0.2453, 0], ["Pt", "8a", 0, 0, 0.7636], ["Bi", "16b", 0.1215, 0.4206, 0.9945], ["Bi", "16b", 0.1241, 0.1675, 0.2583]], "relaxed_in": "r²SCAN", "starting_structure": "a calculated one from the Alexandria database"}, "ground_state": {"method": "r²SCAN", "program": "our DFT code", "energy_above_hull_meV_per_atom": 46, "magnetic_order": "none"}, "run_times": {"this_property": ["Our DFT code, r²SCAN single point with Bader charges (14 atoms, 288 k-points): 36 s on 16 vCPUs (Intel Xeon)."]}}